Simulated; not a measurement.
{"formula": "Sr6ZnOs2O12", "space_group": "C2/m", "property": "orbital make-up of the electronic states", "method": {"name": "r²SCAN, with Löwdin's projections of the states", "program": "our DFT code", "known_error": "In our tests on 61 crystals, our DFT code and VASP agreed within 0.05 eV on a centre and 1 point on a share nine times in ten, but another choice of orbitals often changes a share by 10 to 60% of itself, and typically moves a centre by 0.1 eV, or by 0.3 for an early metal's d and 0.7 for a metal's p."}, "notes": ["Our DFT code projects the states on free atoms' orbitals, made orthogonal by Löwdin's method, and our own script averages over energy, so counts and shares are approximate.", "A shell's centre is the mean energy of the middle 80% of its filled states, over all its element's atoms, and its marks are the means around their 10% and 90% points. Its count includes its share of the bonds, so a formally empty shell has one too.", "What a shell has below the lowest energy that is counted, as in the 2s bands of N, O and F, is left out, so its count can be short.", "In our tests against measurement (in arXiv:1505.05245 and arXiv:2007.11150), r²SCAN put the d states of Zn and Cd 1.6 to 3.2 eV too high.", "Energies are from the valence-band top, and states are counted down to −12 eV, or −17 for Zn 3d. A shell may have gaps between its marks, so its centre is a mean and needn't be a level. Weight in a distant band can pull a mark far out, and the centre too.", "The shares of the highest filled and the lowest empty state are means over any states that are degenerate with them. Those within 0.3 eV can differ, since a flatter band nearby can outweigh that state.", "The rest of the states lies in shells that aren't named, such as most elements' outer s, or in no orbital, as between the atoms. Most metals' empty p shells aren't projected on, so their neighbours' counts and shares take in part of that weight.", "The empty d shell of Sr is projected on for the shares, and not for the counts.", "The d shell of Sr is wide enough to take in part of the neighbours' states, so its weight in the filled states can be too high.", "These states are calculated without spin–orbit coupling, which would split Os 5d.", "The remaining notes are on the crystal's structure and ground state.", "With spin–orbit coupling a gap in r²SCAN is usually too narrow, so it needn't be nearer the real one than the gap without.", "The magnetic orders were compared without spin–orbit coupling, which is strong on Os, and can change which is lowest.", "r²SCAN can choose the wrong magnetic order, or give one to a crystal that really has none."], "caution": "The crystal's structure or ground state is in some doubt; see the notes after the results.", "values": {"filled_shells": {"Zn 3d": {"electrons_per_atom": 9.9, "centre_eV": -5.06, "lower_mark_eV": -6.2, "upper_mark_eV": -2.6}, "Os 5d": {"electrons_per_atom": 5.3, "centre_eV": -4.47, "lower_mark_eV": -7.4, "upper_mark_eV": -0.2}, "O 2p": {"electrons_per_atom": 5.2, "centre_eV": -3.21, "lower_mark_eV": -6.3, "upper_mark_eV": -1.2}}, "shares_within_0.3_eV_of_the_valence_band_top_percent": {"O 2p": 47, "Os 5d": 46, "Sr 4d": 4, "the rest": 2}, "shares_within_0.3_eV_of_the_conduction_band_bottom_percent": {"Os 5d": 62, "O 2p": 30, "Sr 4d": 5, "the rest": 3}, "shares_of_the_highest_filled_state_percent": {"Os 5d": 49, "O 2p": 46, "Sr 4d": 3, "the rest": 2}, "shares_of_the_lowest_empty_state_percent": {"Os 5d": 62, "O 2p": 26, "Sr 4d": 11, "the rest": 1}}, "structure": {"cell": {"a": 16.715, "b": 5.576, "c": 6.885, "beta": 113.84}, "sites": [["Sr", "4i", 0.1103, 0, 0.7086], ["Sr", "4i", 0.2057, 0, 0.293], ["Sr", "4i", 0.4519, 0, 0.7138], ["Zn", "2a", 0, 0, 0], ["Os", "4i", 0.3319, 0, 0.0008], ["O", "4e", 0.25, 0.25, 0], ["O", "4i", 0.0558, 0, 0.3313], ["O", "4i", 0.2798, 0, 0.682], ["O", "4i", 0.3858, 0, 0.3174], ["O", "8j", 0.0873, 0.2607, 0.0011]], "relaxed_in": "r²SCAN", "starting_structure": "a guess, made by putting other elements into another crystal's structure, and relaxing or resizing it with learned potentials"}, "ground_state": {"method": "r²SCAN", "program": "our DFT code", "energy_above_hull_meV_per_atom": 0, "magnetic_order": "antiferromagnetic"}, "notes_on_the_results": {"notes": ["The remaining notes are on the crystal's structure and ground state.", "Without a U, the gap in r²SCAN of a compound with moments on an open d shell can be several times too narrow."]}, "run_times": {"this_property": ["Our DFT code, r²SCAN single point with density of states, 2 runs (21 atoms, 100 k-points, 1,089-point k-mesh for the density of states, spin-polarised): 5.4 to 5.8 min each on 16 vCPUs (Intel Xeon).", "Of these, the runs added for the analysis of the shells (methods run: r²SCAN) used 86 vCPU-minutes.", "Of these, the runs added for the analysis of the band edges (methods run: r²SCAN) used 92 vCPU-minutes.", "A calculation may also rest on runs that weren't added for it."]}}